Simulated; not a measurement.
{"formula": "TiFePt2", "space_group": "P4/mmm", "property": "magnetic ground state among collinear orders", "method": {"name": "r²SCAN", "program": "dft", "known_error": "On metals of V to Ni other than oxides and halides in our tests, it told rightly whether a magnet has a net moment or is an antiferromagnet in 82 of 96, made strong magnets' net moments 14% too large on average, and gave moments to 13 of 22 that have no magnetic order. Its competing phases and elements may have used any of our builds. Put on one zero, their energies agreed within 0.13 meV per atom in nine of ten, but about one magnetic run in fifty ended in another state."}, "notes": ["The moments are spins alone, and a site's is that within a sphere whose radius is about 0.4 of its atom's shortest bond.", "The values with spin–orbit coupling rest on a further run, with no atom moved and the spins started along c. All the others leave it out.", "Moments that are too large can reverse the polarisation's sign, as they do in iron.", "r²SCAN puts the magnetic metals Cr, Fe and Co too low in energy beside many of their compounds, so one that has been made can seem unstable, most of all where that element is among its competing phases.", "In our tests r²SCAN made most magnetic metals' net moments too large, a few by over half. A weak moment can be several times too large, and even a large one may not be real."], "caution": "Some of these results are doubtful; see the notes after them.", "values": {"magnetic_order": "ferrimagnetic", "kind_of_order_is_decided_in_this_method": true, "net_moment_μB_per_formula_unit": 1.97, "magnetisation_T": 0.4, "site_moments_μB": {"Ti": -0.78, "Fe": 2.86, "Pt": 0.13}, "spin_polarisation_at_fermi_level_percent": -53, "with_spin_orbit": {"sizes_of_spin_moments_μB": {"Ti": 0.77, "Fe": 2.85}, "net_spin_moment_μB_per_formula_unit": 1.98}, "without_it_on_the_same_k_points": {"sizes_of_spin_moments_μB": {"Ti": 0.79, "Fe": 2.86}, "net_spin_moment_μB_per_formula_unit": 1.97}, "list_of_orders": [{"order": "parallel spins on Fe with Ti opposed", "energy_meV_per_magnetic_atom": 0}, {"order": "spins opposed in half of the Fe–Fe pairs at 3.83 Å and none at 3.87 Å", "energy_meV_per_magnetic_atom": 57}, {"order": "spins opposed in all of the Fe–Fe pairs at 3.83 Å and none at 3.87 Å", "energy_meV_per_magnetic_atom": 93}, {"order": "spins opposed in none of the Fe–Fe pairs at 3.83 Å and all at 3.87 Å", "energy_meV_per_magnetic_atom": 190}]}, "structure": {"cell": {"a": 3.874, "c": 3.828}, "sites": [["Ti", "1a", 0, 0, 0], ["Fe", "1c", 0.5, 0.5, 0], ["Pt", "2e", 0, 0.5, 0.5]], "relaxed_in": "r²SCAN", "starting_structure": "a calculated one from the Alexandria database"}, "ground_state": {"method": "r²SCAN", "program": "dft", "energy_above_hull_meV_per_atom": 14}, "notes_on_the_results": {"notes": ["By their coarse meshes of k-points, the list's energies can be several meV off.", "The polarisation is averaged over about 0.1 eV, and is negative since it favours the minority spin.", "The crystal lies 14 meV per atom above another structure of this formula, one from Alexandria in space group I4/mmm.", "This is the lowest state found from nine collinear starts. The list's distances and energies, per Fe, are from rougher runs with fewer k-points, on the structure relaxed from parallel spins. With the two compared states relaxed and with the full k-points, the best other state of short period whose large spins aren't parallel (spins opposed in all of the pairs at 3.83 Å and none at 3.87 Å) lies 85 meV per Fe higher. An order that turns over less often, as with two layers up and two down, or unevenly, as with one spin in four, lies closer to parallel spins, at +57 meV per Fe in the rougher runs, but isn't counted as the best other state. The list leaves out further states, from +228 up."]}}